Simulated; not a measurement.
{"formula": "CsSmSiS4", "space_group": "P2_12_12_1", "property": "point defect", "of": {"defect": "Tb on Sm's site"}, "method": {"name": "r²SCAN+rVV10 supercell at one k-point, searched from several starting structures in PBEsol, corrected for its size, and set against HSE06's band edges, with the 4f electrons of Tb held in the core, as many as Tb³⁺ has", "program": "VASP 6.6.1, with our DFT code for the band edges and the permittivity, and pydefect 0.10.1 for the correction", "known_error": "This sort of defect wasn't checked systematically, but donors' levels deeper than 0.1 eV were 0.4 eV from measured ones on average, and anion vacancies' 0.6 eV; any level at which the 4f shell of Tb gains or loses an electron is missing, and so is any charge that needs one; formation energies were 0.5 eV off for Schottky and Frenkel pairs, nearly all in halides, and a like calculation of neutral oxygen vacancies was 0.8 eV off."}, "notes": ["Charges from +2 to −2 were calculated, in a supercell of 112 atoms whose images lie 13.4 Å apart. There, at one mean-value k-point, away from Γ, VASP relaxed 17 defect structures with PBEsol, and then, with r²SCAN+rVV10, the best at each charge that the defect held. A relaxation stops, often at its first step in the second functional, once it is predicted to gain under 4 meV more in the first or 8 meV in the second, and that gain is counted. One that runs out of steps may have up to 50 meV left. The size correction (after Kumagai and Oba) uses a static permittivity of 6.3 to 11.0 by axis.", "The competing phases have Sm only as trivalent, so a real phase with another valence could raise the defect's least cost.", "The 4f electrons of Tb are held in the core, so any band edge, level or trapping that they would bring is left out.", "An electron that might trap itself beside it wasn't sought. Only the nearest neighbours are listed, so longer bonds may be left out. HSE06 often makes so wide a gap too narrow, by a few tenths of an eV or, in the widest, by over 2 eV, so levels may lie further from one edge or both than is given, and one just inside the true gap may be missed. The edges' error also passes into the formation energies of charged states, and of those with a shallow or localised carrier.", "The remaining notes are on the crystal's structure and ground state.", "Sm is calculated as trivalent, with its 4f electrons held in the core, so their moment and levels are left out. Its PAW file is pslibrary's, regenerated with an added f projector that was set by agreement with VASP.", "Sm's empty 4f level may really lie below the conduction band, and narrow the gap.", "The gap in r²SCAN+rVV10 is usually too narrow, unless a real 4f level lies inside it."], "caution": "Some of these results are doubtful; see the notes after them.", "structure": {"cell": {"a": 6.378, "b": 6.708, "c": 17.629}, "sites": [["Cs", "4a", -0.0032, 0.0098, 0.0325], ["Sm", "4a", 0.2069, 0.5164, 0.728], ["Si", "4a", 0.2109, 0.0182, 0.3353], ["S", "4a", 0.0517, 0.5147, 0.0933], ["S", "4a", 0.0698, 0.7489, 0.8564], ["S", "4a", 0.1061, 0.246, 0.8482], ["S", "4a", 0.1181, 0.0651, 0.221]], "relaxed_in": "r²SCAN+rVV10", "starting_structure": "a measured one from the Crystallography Open Database"}, "values": {"host_band_gap_eV": 3.82, "stable_charges": [0], "transition_levels": [], "formation_energy_with_fermi_level_at_valence_band_top_eV": {"0": -0.01}, "formation_energy_with_fermi_level_in_mid_gap_eV": -0.01, "growth_for_these_energies": {"favours_the_defect": "most", "chemical_potentials_from_elements_at_0_K_eV": {"Tb": -3.74, "Sm": -3.76}, "in_equilibrium_with": ["solid CsTbSiS₄ from the Materials Project"]}}, "ground_state": {"method": "r²SCAN+rVV10", "program": "our DFT code", "energy_above_hull_meV_per_atom": 0, "magnetic_order_without_4f_moments": "none"}, "notes_on_the_results": {"notes": ["Aligned by the mean electrostatic potential, HSE06's valence-band top lies 0.41 eV below r²SCAN+rVV10's, and its conduction-band bottom 0.23 eV above r²SCAN+rVV10's, whose gap is 3.17 eV with the supercell's settings. The 4f electrons of Sm are held in the core, so any band edge, level or trapping that they would bring is left out. Unless it is said below, a deep level stays put while those edges move, so its depth changes by that edge's shift.", "At a charge of 0, it has 7 S at 2.78 to 2.99 Å and 2 Si at 3.35 to 3.39 Å, where Sm had 7 S at 2.83 to 3.02 Å and 2 Si at 3.36 to 3.41 Å. At a charge of +1 the defect has the localised hole. It is shared by two S, which close from 3.78 to 2.96 Å and hold 41% of its orbital each.", "The following capture's numbers are only for information, and aren't settled, since the energy of one of its two charges isn't. At a charge of +1 the defect can capture an electron from the conduction-band bottom, which frees 3.43 eV. The atoms then move, by 8.4 amu^½ Å in mass-weighted distance, and give 1.20 eV to phonons, so the emission peaks at 2.23 eV. Of that relaxation, 0.17 eV is the correction for the cell's size, mostly for the ions' polarisation beyond it. The motion and its forces are only those within the cell. By the forces that set off that motion, the phonons' mean energy is 27 meV, and so the Huang–Rhys factor is 44. That makes the band 0.42 eV wide at half its height in the cold, and 0.61 eV at 300 K. The two states' parabolas cross 1.0 eV up, which is the classical barrier to capture without light. Any error in HSE06's gap passes into these energies.", "A hole traps itself beside it by 0.39 eV, and in the perfect crystal by 0.36 eV, so the defect hardly binds it, and the energy and levels at a charge of +1 aren't counted.", "These numbers aren't settled, and are only for information. With the Fermi level at the valence-band top, the formation energy came out at 0.48 eV at a charge of +2 and −0.40 eV at +1. A localised carrier's energy is from an orbital of the distorted cell without it, and moves with its band edge from r²SCAN to HSE06. Counted from the valence-band top, the runs put the level (+1/0) at 0.39 eV.", "When neutral it costs about nothing, so it mixes freely with the host."]}, "run_times": {"this_property": ["Our DFT code, r²SCAN single point, 2 runs (28 atoms): 24 s (12 k-points) and 89 s (60 k-points) on 4 vCPUs (Intel Xeon).", "Our DFT code, r²SCAN single point with band energies, 3 runs (28 atoms): from 26 s (12 k-points, bands at 13 k-points) to 70 s (36 k-points, bands at 4 k-points) on 4 vCPUs, summing to 2.3 min.", "Our DFT code, HSE06 single point with band energies (28 atoms, 8 k-points, bands at 2 k-points): 3.4 min on 32 vCPUs (Intel Xeon).", "Our DFT code, r²SCAN DFPT Γ-point phonons, permittivity and Born charges with their ground state (28 atoms, 12 k-points, 72-point k-mesh for the field's response in a reduced basis): 9.1 min on 16 vCPUs (AMD EPYC).", "pydefect, finite-size charge corrections, 21 runs: 2 to 7 s each on 4 vCPUs, summing to 71 s.", "Its runs, timed or not, include those on the perfect crystal, and any on an element, but not those behind its hull of competing phases."]}}